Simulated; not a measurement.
{"material": "amorphous Ga₀.₈Sr₀.₂O₁.₄ on GaN", "family": "amorphous insulators on GaN and silicon carbide", "design": {"channel": "GaN", "host": "Ga", "guest": "Sr", "share": 0.2, "nitrogen": 0}, "what": "one periodic stack of amorphous Ga₀.₈Sr₀.₂O₁.₄ and GaN(0001), with two interfaces", "formula": "Ga160Sr10H18N120O79", "method": "Quenched from the melt with the learned potential PET-MAD, and partly relaxed in r²SCAN with the channel's inner planes held. The barriers use this stack's line-up, HSE06 edges for the channel, and dielectric-dependent PBE0 edges for the vibrating glass. The channel is two mirrored halves, whose backs are capped with hydrogen and face each other across a gap.", "check_against_measurements": {"summary": "Barriers for holes were compared with 18 photoemission values from three groups, mostly of simple oxides on GaN. A change of insulator within one group's values was 0.63 eV off, against 1.03 eV for predicting no change, but among the metal oxides alone it was hardly better than predicting no change. Barriers for electrons failed the same check (1.6 eV off, no better than no change), and oxynitrides, the interface's own dipole and the other properties are unchecked.", "properties": {"barrier for holes": {"bar": "missed, with an error in a change of 0.63 eV, where 0.5 was allowed and predicting no change gives 1.03", "least_change_taken_as_resolved": "0.65 eV"}}, "failed": {"barrier for electrons": "an error in a change of 1.63 eV, against a bar of 0.50 and 1.60 for predicting no change"}}, "known_limit": "Against 12 measured cases on GaN and SiC, ten of this method's conduction edges were within about 0.8 eV, as often high as low. MgO's was about 3 eV too low, and that of an oxide of Al and Ti 1.5 eV too high. So a change in the barrier for electrons between insulators was no better than predicting none.", "caveats": ["By our own rule, a cell is partly crystallised if its cations' strongest Bragg peak is over half a perfect crystal's. Glassy ones have 0.15 to 0.4 of it, and some lie between.", "The hybrid's gaps of these glasses can miss those of real films by about 2 eV either way. Silica's is 9.9 eV against a measured 8.9 (Afanas'ev and Stesmans, 2000), and MgO's barriers on GaN are 2.3 eV for holes and 0.1 for electrons, against a measured 1.2 and 2.8 (Supardan and colleagues, 2019)."], "against_photoemission": "This very pair wasn't compared. In the check's Ga₂O₃ on GaN, the insulator's conduction edge over the channel's valence edge is 0.38 eV below one group's measured value, and the barrier for holes is within 0.1 eV of one group's measured value. This design may miss by another amount.", "quench_ps": 13.8, "partly_crystallised": false, "strongest_bragg_peak_of_the_cations": 0.22, "barriers_ev": {"electrons": 1.112, "holes": 0.89}, "r2scan_gap_at_one_k_point_ev": 1.544, "largest_force_left_ev_angstrom": 0.072, "structure_from_learned_potential": {"lattice_angstrom": [[9.567, 5.524, 0.0], [-9.567, 5.524, 0.0], [0.0, 0.0, 47.938]], "sites_fractional": [["Ga", 0.9968, 0.491, 0.5844], ["Ga", 0.1685, 0.835, 0.5876], ["Ga", 0.9978, 0.9985, 0.5847], ["Ga", 0.1633, 0.3283, 0.5859], ["Ga", 0.3275, 0.6583, 0.5892], ["Ga", 0.3337, 0.1641, 0.5833], ["Ga", 0.5, 0.4958, 0.5862], ["Ga", 0.6631, 0.829, 0.5864], ["Ga", 0.4981, 0.9932, 0.5839], ["Ga", 0.6647, 0.3296, 0.586], ["Ga", 0.8326, 0.6653, 0.5788], ["Ga", 0.8298, 0.1582, 0.5849], ["N", 0.1633, 0.6649, 0.5736], ["N", 0.3313, 0.9954, 0.5711], ["N", 0.1654, 0.1627, 0.5717], ["N", 0.3326, 0.4957, 0.573], ["N", 0.4949, 0.8239, 0.5725], ["N", 0.5005, 0.3313, 0.5714], ["N", 0.6651, 0.664, 0.5718], ["N", 0.8301, 0.993, 0.5714], ["N", 0.6667, 0.1651, 0.572], ["N", 0.8297, 0.4965, 0.572], ["N", 0.0006, 0.8319, 0.572], ["N", 0.9966, 0.3253, 0.5708], ["Ga", 0.1674, 0.6672, 0.5323], ["Ga", 0.3329, 0.999, 0.5309], ["Ga", 0.1666, 0.167, 0.5311], ["Ga", 0.333, 0.4999, 0.5321], ["Ga", 0.4987, 0.8311, 0.5318], ["Ga", 0.5003, 0.3335, 0.5311], ["Ga", 0.6647, 0.6666, 0.5306], ["Ga", 0.8327, 0.9991, 0.5311], ["Ga", 0.667, 0.1666, 0.5313], ["Ga", 0.8328, 0.4979, 0.5305], ["Ga", 0.0023, 0.8348, 0.5307], ["Ga", 0.9999, 0.3318, 0.5309], ["N", 0.0, 0.5, 0.5178], ["N", 0.1667, 0.8333, 0.5178], ["N", 0.0, 0.0, 0.5178], ["N", 0.1667, 0.3333, 0.5178], ["N", 0.3333, 0.6667, 0.5178], ["N", 0.3333, 0.1667, 0.5178], ["N", 0.5, 0.5, 0.5178], ["N", 0.6667, 0.8333, 0.5178], ["N", 0.5, 0.0, 0.5178], ["N", 0.6667, 0.3333, 0.5178], ["N", 0.8333, 0.6667, 0.5178], ["N", 0.8333, 0.1667, 0.5178], ["Ga", 0.0, 0.5, 0.4769], ["Ga", 0.1667, 0.8333, 0.4769], ["Ga", 0.0, 0.0, 0.4769], ["Ga", 0.1667, 0.3333, 0.4769], ["Ga", 0.3333, 0.6667, 0.4769], ["Ga", 0.3333, 0.1667, 0.4769], ["Ga", 0.5, 0.5, 0.4769], ["Ga", 0.6667, 0.8333, 0.4769], ["Ga", 0.5, 0.0, 0.4769], ["Ga", 0.6667, 0.3333, 0.4769], ["Ga", 0.8333, 0.6667, 0.4769], ["Ga", 0.8333, 0.1667, 0.4769], ["N", 0.1667, 0.6667, 0.4636], ["N", 0.3333, 1.0, 0.4636], ["N", 0.1667, 0.1667, 0.4636], ["N", 0.3333, 0.5, 0.4636], ["N", 0.5, 0.8333, 0.4636], ["N", 0.5, 0.3333, 0.4636], ["N", 0.6667, 0.6667, 0.4636], ["N", 0.8333, 1.0, 0.4636], ["N", 0.6667, 0.1667, 0.4636], ["N", 0.8333, 0.5, 0.4636], ["N", 0.0, 0.8333, 0.4636], ["N", 1.0, 0.3333, 0.4636], ["Ga", 0.1667, 0.6667, 0.4228], ["Ga", 0.3333, 1.0, 0.4228], ["Ga", 0.1667, 0.1667, 0.4228], ["Ga", 0.3333, 0.5, 0.4228], ["Ga", 0.5, 0.8333, 0.4228], ["Ga", 0.5, 0.3333, 0.4228], ["Ga", 0.6667, 0.6667, 0.4228], ["Ga", 0.8333, 1.0, 0.4228], ["Ga", 0.6667, 0.1667, 0.4228], ["Ga", 0.8333, 0.5, 0.4228], ["Ga", 0.0, 0.8333, 0.4228], ["Ga", 1.0, 0.3333, 0.4228], ["N", 0.0, 0.5, 0.4094], ["N", 0.1667, 0.8333, 0.4094], ["N", 0.0, 0.0, 0.4094], ["N", 0.1667, 0.3333, 0.4094], ["N", 0.3333, 0.6667, 0.4094], ["N", 0.3333, 0.1667, 0.4094], ["N", 0.5, 0.5, 0.4094], ["N", 0.6667, 0.8333, 0.4094], ["N", 0.5, 0.0, 0.4094], ["N", 0.6667, 0.3333, 0.4094], ["N", 0.8333, 0.6667, 0.4094], ["N", 0.8333, 0.1667, 0.4094], ["Ga", 0.0, 0.5, 0.3686], ["Ga", 0.1667, 0.8333, 0.3686], ["Ga", 0.0, 0.0, 0.3686], ["Ga", 0.1667, 0.3333, 0.3686], ["Ga", 0.3333, 0.6667, 0.3686], ["Ga", 0.3333, 0.1667, 0.3686], ["Ga", 0.5, 0.5, 0.3686], ["Ga", 0.6667, 0.8333, 0.3686], ["Ga", 0.5, 0.0, 0.3686], ["Ga", 0.6667, 0.3333, 0.3686], ["Ga", 0.8333, 0.6667, 0.3686], ["Ga", 0.8333, 0.1667, 0.3686], ["N", 0.1667, 0.6667, 0.3552], ["N", 0.3333, 1.0, 0.3552], ["N", 0.1667, 0.1667, 0.3552], ["N", 0.3333, 0.5, 0.3552], ["N", 0.5, 0.8333, 0.3552], ["N", 0.5, 0.3333, 0.3552], ["N", 0.6667, 0.6667, 0.3552], ["N", 0.8333, 1.0, 0.3552], ["N", 0.6667, 0.1667, 0.3552], ["N", 0.8333, 0.5, 0.3552], ["N", 0.0, 0.8333, 0.3552], ["N", 1.0, 0.3333, 0.3552], ["H", 0.3333, 1.0, 0.3339], ["H", 0.1667, 0.1667, 0.3339], ["H", 0.3333, 0.5, 0.3339], ["H", 0.5, 0.8333, 0.3339], ["H", 0.6667, 0.6667, 0.3339], ["H", 0.6667, 0.1667, 0.3339], ["H", 0.8333, 0.5, 0.3339], ["H", 0.0, 0.8333, 0.3339], ["H", 1.0, 0.3333, 0.3339], ["Ga", 0.0042, 0.505, 0.0005], ["Ga", 0.1725, 0.8365, 0.9984], ["Ga", 0.0045, 0.0019, 0.0072], ["Ga", 0.1651, 0.3328, 0.0026], ["Ga", 0.3379, 0.6695, 0.0027], ["Ga", 0.3329, 0.1669, 0.0008], ["Ga", 0.497, 0.4974, 0.998], ["Ga", 0.6674, 0.8334, 0.0001], ["Ga", 0.5045, 0.0019, 0.9994], ["Ga", 0.6637, 0.3294, 0.9978], ["Ga", 0.8324, 0.6715, 0.9997], ["Ga", 0.8388, 0.1757, 0.999], ["N", 0.17, 0.6702, 0.0139], ["N", 0.3376, 0.0007, 0.0129], ["N", 0.168, 0.1691, 0.0158], ["N", 0.3327, 0.4995, 0.0137], ["N", 0.5046, 0.8367, 0.0139], ["N", 0.4998, 0.3342, 0.0128], ["N", 0.6631, 0.6653, 0.0131], ["N", 0.8364, 0.0043, 0.0122], ["N", 0.67, 0.1666, 0.0134], ["N", 0.8331, 0.5019, 0.0114], ["N", 0.0054, 0.835, 0.0137], ["N", 0.0009, 0.338, 0.0143], ["Ga", 0.1668, 0.6671, 0.0544], ["Ga", 0.3341, 0.9996, 0.0537], ["Ga", 0.1686, 0.1682, 0.0559], ["Ga", 0.3342, 0.5001, 0.0544], ["Ga", 0.5009, 0.8347, 0.0545], ["Ga", 0.5007, 0.334, 0.0535], ["Ga", 0.6655, 0.6658, 0.0538], ["Ga", 0.832, 0.001, 0.0545], ["Ga", 0.6668, 0.1669, 0.0537], ["Ga", 0.8326, 0.4993, 0.0532], ["Ga", 0.0011, 0.8316, 0.0548], ["Ga", 0.9996, 0.3339, 0.0546], ["N", 0.0, 0.5, 0.0675], ["N", 0.1667, 0.8333, 0.0675], ["N", 0.0, 0.0, 0.0675], ["N", 0.1667, 0.3333, 0.0675], ["N", 0.3333, 0.6667, 0.0675], ["N", 0.3333, 0.1667, 0.0675], ["N", 0.5, 0.5, 0.0675], ["N", 0.6667, 0.8333, 0.0675], ["N", 0.5, 0.0, 0.0675], ["N", 0.6667, 0.3333, 0.0675], ["N", 0.8333, 0.6667, 0.0675], ["N", 0.8333, 0.1667, 0.0675], ["Ga", 0.0, 0.5, 0.1084], ["Ga", 0.1667, 0.8333, 0.1084], ["Ga", 0.0, 0.0, 0.1084], ["Ga", 0.1667, 0.3333, 0.1084], ["Ga", 0.3333, 0.6667, 0.1084], ["Ga", 0.3333, 0.1667, 0.1084], ["Ga", 0.5, 0.5, 0.1084], ["Ga", 0.6667, 0.8333, 0.1084], ["Ga", 0.5, 0.0, 0.1084], ["Ga", 0.6667, 0.3333, 0.1084], ["Ga", 0.8333, 0.6667, 0.1084], ["Ga", 0.8333, 0.1667, 0.1084], ["N", 0.1667, 0.6667, 0.1217], ["N", 0.3333, 1.0, 0.1217], ["N", 0.1667, 0.1667, 0.1217], ["N", 0.3333, 0.5, 0.1217], ["N", 0.5, 0.8333, 0.1217], ["N", 0.5, 0.3333, 0.1217], ["N", 0.6667, 0.6667, 0.1217], ["N", 0.8333, 1.0, 0.1217], ["N", 0.6667, 0.1667, 0.1217], ["N", 0.8333, 0.5, 0.1217], ["N", 0.0, 0.8333, 0.1217], ["N", 1.0, 0.3333, 0.1217], ["Ga", 0.1667, 0.6667, 0.1625], ["Ga", 0.3333, 1.0, 0.1625], ["Ga", 0.1667, 0.1667, 0.1625], ["Ga", 0.3333, 0.5, 0.1625], ["Ga", 0.5, 0.8333, 0.1625], ["Ga", 0.5, 0.3333, 0.1625], ["Ga", 0.6667, 0.6667, 0.1625], ["Ga", 0.8333, 1.0, 0.1625], ["Ga", 0.6667, 0.1667, 0.1625], ["Ga", 0.8333, 0.5, 0.1625], ["Ga", 0.0, 0.8333, 0.1625], ["Ga", 1.0, 0.3333, 0.1625], ["N", 0.0, 0.5, 0.1759], ["N", 0.1667, 0.8333, 0.1759], ["N", 0.0, 0.0, 0.1759], ["N", 0.1667, 0.3333, 0.1759], ["N", 0.3333, 0.6667, 0.1759], ["N", 0.3333, 0.1667, 0.1759], ["N", 0.5, 0.5, 0.1759], ["N", 0.6667, 0.8333, 0.1759], ["N", 0.5, 0.0, 0.1759], ["N", 0.6667, 0.3333, 0.1759], ["N", 0.8333, 0.6667, 0.1759], ["N", 0.8333, 0.1667, 0.1759], ["Ga", 0.0, 0.5, 0.2167], ["Ga", 0.1667, 0.8333, 0.2167], ["Ga", 0.0, 0.0, 0.2167], ["Ga", 0.1667, 0.3333, 0.2167], ["Ga", 0.3333, 0.6667, 0.2167], ["Ga", 0.3333, 0.1667, 0.2167], ["Ga", 0.5, 0.5, 0.2167], ["Ga", 0.6667, 0.8333, 0.2167], ["Ga", 0.5, 0.0, 0.2167], ["Ga", 0.6667, 0.3333, 0.2167], ["Ga", 0.8333, 0.6667, 0.2167], ["Ga", 0.8333, 0.1667, 0.2167], ["N", 0.1667, 0.6667, 0.2301], ["N", 0.3333, 1.0, 0.2301], ["N", 0.1667, 0.1667, 0.2301], ["N", 0.3333, 0.5, 0.2301], ["N", 0.5, 0.8333, 0.2301], ["N", 0.5, 0.3333, 0.2301], ["N", 0.6667, 0.6667, 0.2301], ["N", 0.8333, 1.0, 0.2301], ["N", 0.6667, 0.1667, 0.2301], ["N", 0.8333, 0.5, 0.2301], ["N", 0.0, 0.8333, 0.2301], ["N", 1.0, 0.3333, 0.2301], ["H", 0.3333, 1.0, 0.2513], ["H", 0.1667, 0.1667, 0.2513], ["H", 0.3333, 0.5, 0.2513], ["H", 0.5, 0.8333, 0.2513], ["H", 0.6667, 0.6667, 0.2513], ["H", 0.6667, 0.1667, 0.2513], ["H", 0.8333, 0.5, 0.2513], ["H", 0.0, 0.8333, 0.2513], ["H", 1.0, 0.3333, 0.2513], ["O", 0.5976, 0.8759, 0.8636], ["O", 0.9779, 0.0221, 0.8679], ["O", 0.2146, 0.5178, 0.8006], ["Ga", 0.1778, 0.7163, 0.7166], ["Ga", 0.8145, 0.8388, 0.9421], ["Ga", 0.4926, 0.6984, 0.8774], ["Ga", 0.2448, 0.8345, 0.8861], ["O", 0.1724, 0.8116, 0.9606], ["O", 0.4947, 0.7089, 0.9171], ["Sr", 0.7333, 0.22, 0.6983], ["Ga", 0.5771, 0.1559, 0.7805], ["Ga", 0.3372, 0.3213, 0.7405], ["O", 0.2792, 0.0979, 0.8505], ["Ga", 0.2546, 0.3688, 0.8028], ["O", 0.6775, 0.8688, 0.7415], ["O", 0.4985, 0.9984, 0.6216], ["O", 0.8739, 0.7081, 0.8504], ["Ga", 0.8321, 0.9734, 0.6401], ["Ga", 0.6092, 0.4572, 0.8022], ["O", 0.828, 0.9607, 0.6777], ["O", 0.7052, 0.4111, 0.834], ["O", 0.2542, 0.77, 0.7919], ["O", 0.3471, 0.1768, 0.7257], ["O", 0.1199, 0.2853, 0.9653], ["O", 0.631, 0.3402, 0.7775], ["Ga", 0.0505, 0.999, 0.8996], ["O", 0.462, 0.4753, 0.9606], ["O", 0.6977, 0.1484, 0.8064], ["O", 0.2555, 0.8213, 0.8475], ["O", 0.5728, 0.9213, 0.6992], ["O", 0.8131, 0.5921, 0.6537], ["O", 0.8261, 0.774, 0.9076], ["Ga", 0.6339, 0.4626, 0.646], ["O", 0.3351, 0.1534, 0.622], ["Ga", 0.8907, 0.5441, 0.847], ["Ga", 0.4895, 0.1429, 0.6364], ["O", 0.986, 0.6281, 0.8118], ["O", 0.6054, 0.0573, 0.7534], ["Sr", 0.8516, 0.5364, 0.7576], ["Sr", 0.8143, 0.0365, 0.8322], ["O", 0.5096, 0.3906, 0.6779], ["O", 0.1399, 0.313, 0.6236], ["Ga", 0.5501, 0.8737, 0.9369], ["Ga", 0.6768, 0.2323, 0.8366], ["O", 0.6375, 0.3167, 0.6251], ["Ga", 0.3588, 0.5834, 0.7133], ["O", 0.2161, 0.1815, 0.9089], ["O", 0.6871, 0.0237, 0.9173], ["O", 0.3596, 0.6856, 0.9633], ["Ga", 0.0603, 0.0505, 0.7775], ["Ga", 0.388, 0.5553, 0.9399], ["Ga", 0.1573, 0.1677, 0.9451], ["O", 0.6736, 0.8344, 0.6243], ["O", 0.7519, 0.6362, 0.793], ["O", 0.2669, 0.6565, 0.6915], ["O", 0.9596, 0.4478, 0.6209], ["Sr", 0.0981, 0.6361, 0.6512], ["O", 0.2124, 0.4641, 0.9242], ["O", 0.9697, 0.3177, 0.6739], ["O", 0.1443, 0.2489, 0.8306], ["Ga", 0.8611, 0.6354, 0.6907], ["Ga", 0.1651, 0.0178, 0.6394], ["O", 0.3901, 0.0502, 0.7948], ["O", 0.4884, 0.1242, 0.6737], ["Ga", 0.9099, 0.7507, 0.8124], ["O", 0.8531, 0.2191, 0.9607], ["O", 0.8175, 0.5106, 0.8858], ["O", 0.4367, 0.4188, 0.8143], ["Ga", 0.6896, 0.8308, 0.7033], ["O", 0.5215, 0.5018, 0.624], ["Ga", 0.8007, 0.3341, 0.892], ["Ga", 0.7488, 0.6489, 0.8793], ["Ga", 0.3806, 0.1899, 0.689], ["Ga", 0.0274, 0.3576, 0.9433], ["O", 0.103, 0.9271, 0.7618], ["O", 0.3079, 0.6411, 0.6268], ["O", 0.6747, 0.8475, 0.9613], ["O", 0.9966, 0.9912, 0.6238], ["O", 0.1597, 0.8563, 0.626], ["O", 0.7507, 0.4673, 0.7108], ["Ga", 0.7843, 0.051, 0.7537], ["Ga", 0.1487, 0.5128, 0.8884], ["O", 0.1327, 0.8911, 0.9023], ["Sr", 0.0381, 0.1747, 0.6999], ["O", 0.2603, 0.391, 0.7132], ["O", 0.5674, 0.58, 0.8736], ["O", 0.5222, 0.9984, 0.9603], ["O", 0.634, 0.219, 0.9085], ["Ga", 0.5917, 0.0225, 0.8835], ["O", 0.205, 0.1157, 0.6719], ["O", 0.3923, 0.6828, 0.7463], ["O", 0.8962, 0.0502, 0.7822], ["O", 0.5206, 0.6435, 0.6923], ["O", 0.8364, 0.1348, 0.6236], ["O", 0.2675, 0.1226, 0.9654], ["O", 0.0567, 0.5374, 0.8553], ["O", 0.3108, 0.5591, 0.8691], ["Ga", 0.2385, 0.6257, 0.7691], ["O", 0.8441, 0.7165, 0.9633], ["O", 0.4173, 0.923, 0.9031], ["O", 0.9711, 0.3812, 0.9077], ["O", 0.507, 0.4787, 0.743], ["O", 0.32, 0.876, 0.736], ["O", 0.2101, 0.2463, 0.7717], ["O", 0.7637, 0.707, 0.7092], ["Ga", 0.3565, 0.0053, 0.833], ["Sr", 0.952, 0.6602, 0.9269], ["Ga", 0.1113, 0.0741, 0.841], ["Ga", 0.2065, 0.6786, 0.9469], ["Ga", 0.9788, 0.3073, 0.6371], ["Sr", 0.3897, 0.1064, 0.9263], ["O", 0.0494, 0.7253, 0.6943], ["Ga", 0.6814, 0.1668, 0.9431], ["Sr", 0.3291, 0.4489, 0.6548], ["O", 0.0185, 0.9443, 0.8128], ["O", 0.5183, 0.0915, 0.8539], ["Sr", 0.4823, 0.8282, 0.6549], ["O", 0.879, 0.1881, 0.7297], ["O", 0.6332, 0.2877, 0.9613], ["O", 0.9828, 0.0066, 0.9366], ["O", 0.0428, 0.5177, 0.9616], ["Ga", 0.6005, 0.5209, 0.7099], ["Ga", 0.5025, 0.8818, 0.7349], ["O", 0.1711, 0.6713, 0.9085], ["Ga", 0.1644, 0.653, 0.8237], ["Ga", 0.2577, 0.9154, 0.7691], ["O", 0.0928, 0.5928, 0.7459], ["O", 0.7867, 0.2146, 0.8636], ["Sr", 0.3591, 0.3544, 0.8641]]}, "structure_after_r2scan": {"lattice_angstrom": [[9.567, 5.524, 0.0], [-9.567, 5.524, 0.0], [0.0, 0.0, 47.938]], "sites_fractional": [["Ga", 0.9966, 0.492, 0.5844], ["Ga", 0.1681, 0.8355, 0.5875], ["Ga", 0.9974, 0.9988, 0.5847], ["Ga", 0.1633, 0.3291, 0.5858], ["Ga", 0.3274, 0.6592, 0.5891], ["Ga", 0.3333, 0.1647, 0.5833], ["Ga", 0.4996, 0.4965, 0.5862], ["Ga", 0.6628, 0.8299, 0.5863], ["Ga", 0.498, 0.9943, 0.5841], ["Ga", 0.6643, 0.33, 0.5861], ["Ga", 0.8325, 0.666, 0.5793], ["Ga", 0.8299, 0.1592, 0.5849], ["N", 0.1632, 0.6656, 0.5734], ["N", 0.3314, 0.9962, 0.5711], ["N", 0.165, 0.1632, 0.5717], ["N", 0.3324, 0.4965, 0.5729], ["N", 0.495, 0.8253, 0.5725], ["N", 0.5003, 0.3317, 0.5714], ["N", 0.665, 0.6649, 0.5719], ["N", 0.8302, 0.994, 0.5714], ["N", 0.6667, 0.1657, 0.5721], ["N", 0.8293, 0.497, 0.572], ["N", 0.0005, 0.8326, 0.572], ["N", 0.9965, 0.326, 0.5709], ["Ga", 0.1675, 0.6675, 0.5324], ["Ga", 0.333, 0.9991, 0.531], ["Ga", 0.1666, 0.1671, 0.5312], ["Ga", 0.333, 0.5, 0.5322], ["Ga", 0.4986, 0.8313, 0.5319], ["Ga", 0.5002, 0.3336, 0.5312], ["Ga", 0.6648, 0.6667, 0.5308], ["Ga", 0.8327, 0.9992, 0.5311], ["Ga", 0.6669, 0.1667, 0.5314], ["Ga", 0.8327, 0.498, 0.5307], ["Ga", 0.0022, 0.8348, 0.5308], ["Ga", 0.9998, 0.3318, 0.531], ["N", 0.0, 0.5, 0.5178], ["N", 0.1667, 0.8333, 0.5178], ["N", 0.0, 0.0, 0.5178], ["N", 0.1667, 0.3333, 0.5178], ["N", 0.3333, 0.6667, 0.5178], ["N", 0.3333, 0.1667, 0.5178], ["N", 0.5, 0.5, 0.5178], ["N", 0.6667, 0.8333, 0.5178], ["N", 0.5, 0.0, 0.5178], ["N", 0.6667, 0.3333, 0.5178], ["N", 0.8333, 0.6667, 0.5178], ["N", 0.8333, 0.1667, 0.5178], ["Ga", 0.0, 0.5, 0.4769], ["Ga", 0.1667, 0.8333, 0.4769], ["Ga", 0.0, 0.0, 0.4769], ["Ga", 0.1667, 0.3333, 0.4769], ["Ga", 0.3333, 0.6667, 0.4769], ["Ga", 0.3333, 0.1667, 0.4769], ["Ga", 0.5, 0.5, 0.4769], ["Ga", 0.6667, 0.8333, 0.4769], ["Ga", 0.5, 0.0, 0.4769], ["Ga", 0.6667, 0.3333, 0.4769], ["Ga", 0.8333, 0.6667, 0.4769], ["Ga", 0.8333, 0.1667, 0.4769], ["N", 0.1667, 0.6667, 0.4636], ["N", 0.3333, 1.0, 0.4636], ["N", 0.1667, 0.1667, 0.4636], ["N", 0.3333, 0.5, 0.4636], ["N", 0.5, 0.8333, 0.4636], ["N", 0.5, 0.3333, 0.4636], ["N", 0.6667, 0.6667, 0.4636], ["N", 0.8333, 1.0, 0.4636], ["N", 0.6667, 0.1667, 0.4636], ["N", 0.8333, 0.5, 0.4636], ["N", 0.0, 0.8333, 0.4636], ["N", 1.0, 0.3333, 0.4636], ["Ga", 0.1667, 0.6667, 0.4228], ["Ga", 0.3333, 1.0, 0.4228], ["Ga", 0.1667, 0.1667, 0.4228], ["Ga", 0.3333, 0.5, 0.4228], ["Ga", 0.5, 0.8333, 0.4228], ["Ga", 0.5, 0.3333, 0.4228], ["Ga", 0.6667, 0.6667, 0.4228], ["Ga", 0.8333, 1.0, 0.4228], ["Ga", 0.6667, 0.1667, 0.4228], ["Ga", 0.8333, 0.5, 0.4228], ["Ga", 0.0, 0.8333, 0.4228], ["Ga", 1.0, 0.3333, 0.4228], ["N", 0.0, 0.5, 0.4094], ["N", 0.1667, 0.8333, 0.4094], ["N", 0.0, 0.0, 0.4094], ["N", 0.1667, 0.3333, 0.4094], ["N", 0.3333, 0.6667, 0.4094], ["N", 0.3333, 0.1667, 0.4094], ["N", 0.5, 0.5, 0.4094], ["N", 0.6667, 0.8333, 0.4094], ["N", 0.5, 0.0, 0.4094], ["N", 0.6667, 0.3333, 0.4094], ["N", 0.8333, 0.6667, 0.4094], ["N", 0.8333, 0.1667, 0.4094], ["Ga", 0.0, 0.5, 0.3686], ["Ga", 0.1667, 0.8333, 0.3686], ["Ga", 0.0, 0.0, 0.3686], ["Ga", 0.1667, 0.3333, 0.3686], ["Ga", 0.3333, 0.6667, 0.3686], ["Ga", 0.3333, 0.1667, 0.3686], ["Ga", 0.5, 0.5, 0.3686], ["Ga", 0.6667, 0.8333, 0.3686], ["Ga", 0.5, 0.0, 0.3686], ["Ga", 0.6667, 0.3333, 0.3686], ["Ga", 0.8333, 0.6667, 0.3686], ["Ga", 0.8333, 0.1667, 0.3686], ["N", 0.1667, 0.6667, 0.3552], ["N", 0.3333, 1.0, 0.3552], ["N", 0.1667, 0.1667, 0.3552], ["N", 0.3333, 0.5, 0.3552], ["N", 0.5, 0.8333, 0.3552], ["N", 0.5, 0.3333, 0.3552], ["N", 0.6667, 0.6667, 0.3552], ["N", 0.8333, 1.0, 0.3552], ["N", 0.6667, 0.1667, 0.3552], ["N", 0.8333, 0.5, 0.3552], ["N", 0.0, 0.8333, 0.3552], ["N", 1.0, 0.3333, 0.3552], ["H", 0.3333, 1.0, 0.3339], ["H", 0.1667, 0.1667, 0.3339], ["H", 0.3333, 0.5, 0.3339], ["H", 0.5, 0.8333, 0.3339], ["H", 0.6667, 0.6667, 0.3339], ["H", 0.6667, 0.1667, 0.3339], ["H", 0.8333, 0.5, 0.3339], ["H", 0.0, 0.8333, 0.3339], ["H", 1.0, 0.3333, 0.3339], ["Ga", 0.0049, 0.5061, 0.0002], ["Ga", 0.1725, 0.838, 0.9984], ["Ga", 0.0047, 0.0027, 0.0063], ["Ga", 0.1653, 0.333, 0.0024], ["Ga", 0.3375, 0.6693, 0.0026], ["Ga", 0.3339, 0.1681, 0.0005], ["Ga", 0.4975, 0.4987, 0.9976], ["Ga", 0.6672, 0.8341, 0.9997], ["Ga", 0.5051, 0.0026, 0.9991], ["Ga", 0.6632, 0.3297, 0.9978], ["Ga", 0.8325, 0.6716, 0.9995], ["Ga", 0.8392, 0.1771, 0.9988], ["N", 0.1704, 0.6712, 0.014], ["N", 0.3385, 0.002, 0.0129], ["N", 0.1684, 0.1696, 0.0156], ["N", 0.333, 0.4997, 0.0137], ["N", 0.5044, 0.8368, 0.0138], ["N", 0.5003, 0.3357, 0.0128], ["N", 0.6636, 0.6665, 0.013], ["N", 0.8365, 0.0052, 0.0121], ["N", 0.6705, 0.1672, 0.0134], ["N", 0.8336, 0.5023, 0.0114], ["N", 0.0051, 0.8358, 0.0136], ["N", 0.0015, 0.339, 0.0142], ["Ga", 0.1669, 0.6672, 0.0543], ["Ga", 0.3343, 0.9999, 0.0536], ["Ga", 0.1684, 0.1682, 0.0557], ["Ga", 0.3342, 0.5001, 0.0543], ["Ga", 0.5009, 0.8348, 0.0543], ["Ga", 0.5007, 0.3342, 0.0534], ["Ga", 0.6654, 0.6658, 0.0536], ["Ga", 0.8321, 0.0011, 0.0542], ["Ga", 0.6668, 0.1668, 0.0536], ["Ga", 0.8326, 0.4995, 0.053], ["Ga", 0.0011, 0.8319, 0.0546], ["Ga", 0.9996, 0.334, 0.0544], ["N", 0.0, 0.5, 0.0675], ["N", 0.1667, 0.8333, 0.0675], ["N", 0.0, 0.0, 0.0675], ["N", 0.1667, 0.3333, 0.0675], ["N", 0.3333, 0.6667, 0.0675], ["N", 0.3333, 0.1667, 0.0675], ["N", 0.5, 0.5, 0.0675], ["N", 0.6667, 0.8333, 0.0675], ["N", 0.5, 0.0, 0.0675], ["N", 0.6667, 0.3333, 0.0675], ["N", 0.8333, 0.6667, 0.0675], ["N", 0.8333, 0.1667, 0.0675], ["Ga", 0.0, 0.5, 0.1084], ["Ga", 0.1667, 0.8333, 0.1084], ["Ga", 0.0, 0.0, 0.1084], ["Ga", 0.1667, 0.3333, 0.1084], ["Ga", 0.3333, 0.6667, 0.1084], ["Ga", 0.3333, 0.1667, 0.1084], ["Ga", 0.5, 0.5, 0.1084], ["Ga", 0.6667, 0.8333, 0.1084], ["Ga", 0.5, 0.0, 0.1084], ["Ga", 0.6667, 0.3333, 0.1084], ["Ga", 0.8333, 0.6667, 0.1084], ["Ga", 0.8333, 0.1667, 0.1084], ["N", 0.1667, 0.6667, 0.1217], ["N", 0.3333, 1.0, 0.1217], ["N", 0.1667, 0.1667, 0.1217], ["N", 0.3333, 0.5, 0.1217], ["N", 0.5, 0.8333, 0.1217], ["N", 0.5, 0.3333, 0.1217], ["N", 0.6667, 0.6667, 0.1217], ["N", 0.8333, 1.0, 0.1217], ["N", 0.6667, 0.1667, 0.1217], ["N", 0.8333, 0.5, 0.1217], ["N", 0.0, 0.8333, 0.1217], ["N", 1.0, 0.3333, 0.1217], ["Ga", 0.1667, 0.6667, 0.1625], ["Ga", 0.3333, 1.0, 0.1625], ["Ga", 0.1667, 0.1667, 0.1625], ["Ga", 0.3333, 0.5, 0.1625], ["Ga", 0.5, 0.8333, 0.1625], ["Ga", 0.5, 0.3333, 0.1625], ["Ga", 0.6667, 0.6667, 0.1625], ["Ga", 0.8333, 1.0, 0.1625], ["Ga", 0.6667, 0.1667, 0.1625], ["Ga", 0.8333, 0.5, 0.1625], ["Ga", 0.0, 0.8333, 0.1625], ["Ga", 1.0, 0.3333, 0.1625], ["N", 0.0, 0.5, 0.1759], ["N", 0.1667, 0.8333, 0.1759], ["N", 0.0, 0.0, 0.1759], ["N", 0.1667, 0.3333, 0.1759], ["N", 0.3333, 0.6667, 0.1759], ["N", 0.3333, 0.1667, 0.1759], ["N", 0.5, 0.5, 0.1759], ["N", 0.6667, 0.8333, 0.1759], ["N", 0.5, 0.0, 0.1759], ["N", 0.6667, 0.3333, 0.1759], ["N", 0.8333, 0.6667, 0.1759], ["N", 0.8333, 0.1667, 0.1759], ["Ga", 0.0, 0.5, 0.2167], ["Ga", 0.1667, 0.8333, 0.2167], ["Ga", 0.0, 0.0, 0.2167], ["Ga", 0.1667, 0.3333, 0.2167], ["Ga", 0.3333, 0.6667, 0.2167], ["Ga", 0.3333, 0.1667, 0.2167], ["Ga", 0.5, 0.5, 0.2167], ["Ga", 0.6667, 0.8333, 0.2167], ["Ga", 0.5, 0.0, 0.2167], ["Ga", 0.6667, 0.3333, 0.2167], ["Ga", 0.8333, 0.6667, 0.2167], ["Ga", 0.8333, 0.1667, 0.2167], ["N", 0.1667, 0.6667, 0.2301], ["N", 0.3333, 1.0, 0.2301], ["N", 0.1667, 0.1667, 0.2301], ["N", 0.3333, 0.5, 0.2301], ["N", 0.5, 0.8333, 0.2301], ["N", 0.5, 0.3333, 0.2301], ["N", 0.6667, 0.6667, 0.2301], ["N", 0.8333, 1.0, 0.2301], ["N", 0.6667, 0.1667, 0.2301], ["N", 0.8333, 0.5, 0.2301], ["N", 0.0, 0.8333, 0.2301], ["N", 1.0, 0.3333, 0.2301], ["H", 0.3333, 1.0, 0.2513], ["H", 0.1667, 0.1667, 0.2513], ["H", 0.3333, 0.5, 0.2513], ["H", 0.5, 0.8333, 0.2513], ["H", 0.6667, 0.6667, 0.2513], ["H", 0.6667, 0.1667, 0.2513], ["H", 0.8333, 0.5, 0.2513], ["H", 0.0, 0.8333, 0.2513], ["H", 1.0, 0.3333, 0.2513], ["O", 0.5989, 0.8795, 0.8634], ["O", 0.9776, 0.0261, 0.8682], ["O", 0.2107, 0.5181, 0.8006], ["Ga", 0.1776, 0.7211, 0.7168], ["Ga", 0.8152, 0.8391, 0.9421], ["Ga", 0.4924, 0.702, 0.8769], ["Ga", 0.247, 0.8361, 0.886], ["O", 0.1729, 0.8154, 0.9607], ["O", 0.4919, 0.7112, 0.9168], ["Sr", 0.7349, 0.2244, 0.6975], ["Ga", 0.5769, 0.158, 0.7808], ["Ga", 0.3384, 0.3253, 0.7407], ["O", 0.2789, 0.0998, 0.8505], ["Ga", 0.2533, 0.3712, 0.8028], ["O", 0.6782, 0.8718, 0.7414], ["O", 0.4997, 0.0018, 0.6218], ["O", 0.8719, 0.7111, 0.8502], ["Ga", 0.8317, 0.9756, 0.6402], ["Ga", 0.6077, 0.4603, 0.8018], ["O", 0.8269, 0.9649, 0.6777], ["O", 0.7059, 0.4143, 0.8337], ["O", 0.2547, 0.7721, 0.792], ["O", 0.3437, 0.1784, 0.7257], ["O", 0.1201, 0.2871, 0.9651], ["O", 0.6289, 0.3416, 0.7776], ["Ga", 0.0493, 0.9988, 0.8996], ["O", 0.4643, 0.4801, 0.9602], ["O", 0.6983, 0.1517, 0.8066], ["O", 0.2567, 0.8227, 0.8475], ["O", 0.5717, 0.9241, 0.6992], ["O", 0.8127, 0.5944, 0.6535], ["O", 0.8273, 0.7775, 0.9073], ["Ga", 0.633, 0.464, 0.6461], ["O", 0.3334, 0.1536, 0.6219], ["Ga", 0.8905, 0.5479, 0.8467], ["Ga", 0.4884, 0.1452, 0.6366], ["O", 0.987, 0.6327, 0.8119], ["O", 0.6043, 0.0583, 0.754], ["Sr", 0.8498, 0.5374, 0.7574], ["Sr", 0.8166, 0.0415, 0.8319], ["O", 0.5083, 0.3929, 0.6778], ["O", 0.1417, 0.3166, 0.6235], ["Ga", 0.5525, 0.8767, 0.9364], ["Ga", 0.6764, 0.2358, 0.8366], ["O", 0.6365, 0.3184, 0.625], ["Ga", 0.3577, 0.5873, 0.7135], ["O", 0.2153, 0.1812, 0.9087], ["O", 0.6891, 0.0275, 0.9171], ["O", 0.3562, 0.6821, 0.9634], ["Ga", 0.0609, 0.054, 0.7778], ["Ga", 0.3867, 0.5566, 0.9394], ["Ga", 0.158, 0.1697, 0.9448], ["O", 0.6732, 0.8376, 0.6242], ["O", 0.752, 0.638, 0.7927], ["O", 0.2669, 0.6612, 0.6917], ["O", 0.9617, 0.451, 0.6209], ["Sr", 0.0991, 0.6376, 0.6518], ["O", 0.2125, 0.4609, 0.9233], ["O", 0.9735, 0.3233, 0.6738], ["O", 0.1436, 0.2503, 0.8305], ["Ga", 0.8607, 0.6388, 0.6905], ["Ga", 0.1639, 0.0181, 0.6396], ["O", 0.3898, 0.0524, 0.7951], ["O", 0.4865, 0.1264, 0.6739], ["Ga", 0.909, 0.7538, 0.8122], ["O", 0.8537, 0.2225, 0.9606], ["O", 0.8162, 0.514, 0.8857], ["O", 0.4356, 0.4227, 0.8141], ["Ga", 0.6892, 0.8342, 0.7032], ["O", 0.5203, 0.5023, 0.6239], ["Ga", 0.8006, 0.3381, 0.8918], ["Ga", 0.7479, 0.6513, 0.8791], ["Ga", 0.379, 0.1926, 0.6892], ["Ga", 0.0285, 0.3604, 0.9429], ["O", 0.1025, 0.9285, 0.7626], ["O", 0.3084, 0.6436, 0.6266], ["O", 0.6744, 0.8476, 0.961], ["O", 0.9957, 0.992, 0.6238], ["O", 0.1584, 0.8566, 0.6259], ["O", 0.7507, 0.4703, 0.7103], ["Ga", 0.7837, 0.0545, 0.7537], ["Ga", 0.1486, 0.5151, 0.8882], ["O", 0.1317, 0.8908, 0.9016], ["Sr", 0.039, 0.1791, 0.7], ["O", 0.2613, 0.395, 0.7133], ["O", 0.5667, 0.5833, 0.8735], ["O", 0.5237, 0.9987, 0.9602], ["O", 0.6351, 0.2239, 0.9088], ["Ga", 0.5941, 0.0265, 0.8831], ["O", 0.2036, 0.1163, 0.6719], ["O", 0.3916, 0.6851, 0.7467], ["O", 0.8976, 0.0554, 0.7818], ["O", 0.5186, 0.6458, 0.6923], ["O", 0.8379, 0.1377, 0.6236], ["O", 0.27, 0.1268, 0.9652], ["O", 0.0555, 0.5398, 0.8554], ["O", 0.3104, 0.5636, 0.8686], ["Ga", 0.2367, 0.6274, 0.7691], ["O", 0.8422, 0.7141, 0.963], ["O", 0.4195, 0.9271, 0.9028], ["O", 0.9703, 0.3856, 0.9078], ["O", 0.5096, 0.4806, 0.7432], ["O", 0.3198, 0.88, 0.7361], ["O", 0.2099, 0.2494, 0.7717], ["O", 0.7629, 0.7105, 0.7087], ["Ga", 0.3561, 0.0071, 0.8332], ["Sr", 0.9538, 0.6637, 0.9261], ["Ga", 0.1107, 0.076, 0.8413], ["Ga", 0.2072, 0.6831, 0.947], ["Ga", 0.9803, 0.3102, 0.6371], ["Sr", 0.3914, 0.1107, 0.9256], ["O", 0.049, 0.7297, 0.6943], ["Ga", 0.6821, 0.1689, 0.9429], ["Sr", 0.3298, 0.454, 0.6552], ["O", 0.0159, 0.9472, 0.8132], ["O", 0.5182, 0.0943, 0.8539], ["Sr", 0.482, 0.8307, 0.6552], ["O", 0.8774, 0.1912, 0.7295], ["O", 0.6294, 0.2855, 0.9616], ["O", 0.9842, 0.0064, 0.9371], ["O", 0.0445, 0.5201, 0.9615], ["Ga", 0.6001, 0.5246, 0.7098], ["Ga", 0.5021, 0.8845, 0.7351], ["O", 0.1743, 0.6741, 0.9087], ["Ga", 0.164, 0.6547, 0.8238], ["Ga", 0.2581, 0.9178, 0.7695], ["O", 0.0919, 0.5964, 0.7459], ["O", 0.7848, 0.2159, 0.8639], ["Sr", 0.3573, 0.358, 0.8642]]}, "definitions": "The barrier for holes is the channel's valence edge less the insulator's, and that for electrons is the insulator's conduction edge less the channel's. By our own rule, the glass's valence edge passes over one filled level for every 20 anions, which in oxides usually puts it 0.2 to 0.7 eV under the highest, and with nitrogen can put it further. Its conduction edge passes over up to as many empty levels that are spread over fewer than ten atoms.", "run_times": ["r²SCAN and HSE06 on the channel's crystal (4 atoms): 11 s on 16 vCPUs (Intel Xeon).", "melt, quench and vibrations of the glass with PET-MAD, 6 runs (120 atoms): 3,420 to 3,560 s each on 4 vCPUs (AMD EPYC).", "r²SCAN relaxation of the glass in the DFT code, 6 runs (120 atoms): 211 to 1,237 s each on 16 vCPUs (AMD EPYC).", "levels of the glass in the DFT code, once with HSE06 and twice with dielectric-dependent PBE0, 6 runs (120 atoms): 498 to 1,607 s each on 16 vCPUs (AMD EPYC, Intel Xeon).", "melt and quench of the insulator on the channel with PET-MAD, 10 runs (297 atoms): 1,267 to 2,185 s each on 16 vCPUs (AMD EPYC).", "r²SCAN relaxation of the stack in the DFT code, 10 runs (387 atoms): 347 to 1,345 s each on 16 vCPUs (AMD EPYC, Intel Xeon)."]}